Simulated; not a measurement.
{"formula": "NiF3", "space_group": "P2/m", "property": "effective masses", "method": {"name": "r²SCAN+U+rVV10 without spin–orbit coupling or phonons, as the bare bands' conductivity masses, averaged over each edge's carriers at 300 K", "program": "The DFT code and BoltzTraP2 26.3.1"}, "notes": ["The layers lie in the ab plane.", "A carrier's mass is the harmonic mean over directions.", "The distance to the next band is the least at one k-point, among the states within 0.1 eV of the edge.", "A density-of-states mass is that of one band with both spins which would hold as many carriers.", "The moments are held in their order, which a real crystal may have lost at 300 K. Another order, even of nearly the same energy, can halve or double a heavy mass.", "Values are capped at 50 mₑ. A heavier mass is only rough, and the interpolation's noise can make it far too light.", "These masses can depend strongly on the U, and with the same U two codes differed by a quarter in one of our tests. Real carriers in such a crystal may hop as small polarons, which are left out.", "Coordinates of k are in the reciprocal axes of the conventional cell.", "The remaining notes are on the crystal's structure and ground state.", "In our tests on five chlorides and bromides, the gap in r²SCAN with a U was up to 1.5 eV too narrow. We have tested no fluoride, whose gap may be several eV too narrow.", "r²SCAN+U+rVV10 can choose the wrong magnetic order, or give one to a crystal that really has none."], "caution": "Some of these results are doubtful; see the notes after them.", "values": {"electron_mass_mₑ": 6.1, "electron_masses_by_direction_mₑ": {"along a": 2.6, "along b": 9.2, "normal to the ab plane": "over 50"}, "electron_mass_within_layers_mₑ": 4.1, "electron_density_of_states_mass_mₑ": 7.3, "effective_density_of_conduction_states_at_300_K_per_cm3": 5e+20, "conduction_bottom_at": "zone-boundary point k = (0.5, 0, 0)", "distance_to_the_next_conduction_band_of_its_spin_eV": 1.59, "distance_to_the_conduction_bottom_of_the_other_spin_eV": 0.01, "hole_mass_mₑ": 7.6, "hole_masses_by_direction_mₑ": {"along a": 5.1, "along b": 5.1, "normal to the ab plane": "over 50"}, "hole_mass_within_layers_mₑ": 5.1, "hole_density_of_states_mass_mₑ": 13, "effective_density_of_valence_states_at_300_K_per_cm3": 1.2e+21, "valence_top_at": "Γ", "distance_to_the_next_valence_band_of_its_spin_eV": 0.0, "distance_to_the_valence_top_of_the_other_spin_eV": 0.01}, "structure": {"cell": {"a": 5.281, "b": 3.059, "c": 6.763, "beta": 104.98}, "sites": [["Ni", "1a", 0, 0, 0], ["Ni", "1e", 0.5, 0.5, 0], ["F", "2m", 0.1318, 0, 0.4983], ["F", "2m", 0.3841, 0, 0.1512], ["F", "2n", 0.1184, 0.5, 0.8528]], "relaxed_in": "r²SCAN+U+rVV10 (U = 2.4 eV on Ni)", "starting_structure": "a calculated one from the Materials Project"}, "ground_state": {"method": "r²SCAN+U+rVV10", "program": "dft", "energy_above_hull_meV_per_atom": 202, "magnetic_order": "ferromagnetic", "kind_of_order_is_decided_in_this_method": false}, "notes_on_the_results": {"notes": ["Electrons, whose edge lies at the zone-boundary point k = (0.5, 0, 0): 2.65 mₑ along a, 9.20 along b and 190 normal to the ab plane, with a harmonic mean of 6.10. Within the layers the mass runs from 2.65 mₑ along a to 9.20 along b, with a harmonic mean of 4.11. Their density-of-states mass, that of one band with both spins which would hold as many carriers as all their valleys do, is 7.34 mₑ. At the edge's own wavevector, the next band of its spin lies 1.69 eV higher. Among the states within 0.1 eV of the edge, that vertical distance falls to about 1.59 eV. The other spin's edge lies about 0.01 eV higher.", "Holes, whose edge lies at Γ: 5.06 mₑ along a, 5.07 along b and 6700 normal to the ab plane, with a harmonic mean of 7.59. Within the layers the mass runs from 5.06 mₑ along a to 5.07 along b, with a harmonic mean of 5.07. Their density-of-states mass, that of one band with both spins which would hold as many carriers as all their valleys do, is 13.3 mₑ. Two bands of one spin meet at the edge, to within 5 meV. The other spin's edge lies about 0.01 eV lower.", "HSE06 puts the valence top at zone-boundary point k = (0, 0, 0.5), so the holes' masses may differ from these.", "The remaining notes are on the crystal's structure and ground state.", "The crystal's relaxation began in space group P-1 with 8 atoms in the primitive cell, and ended within 0.03 Å of the higher symmetry of space group P2/m.", "The crystal lies 202 meV per atom above another structure of this formula, one from the Materials Project in space group R-3.", "The magnetic order is undecided, since the lowest states are too close to rank with confidence."], "on_the_method": {"known_error": "We have no test on magnets or on bands as narrow as its electrons' and holes', whose masses depend strongly on the functional and the U, and whose real carriers often hop as small polarons."}}, "run_times": {"this_property": ["r²SCAN+U+rVV10 single point with band energies, 6 runs (8 atoms, 384 k-points, spin-polarised): from 23 s (bands at 301 k-points) to 27 s (bands at 246 k-points) on 16 vCPUs (Intel Xeon), summing to 2.5 min.", "BoltzTraP2, band interpolation and Boltzmann transport (8 atoms, 10 bands, 776 irreducible k-points): 25 s on 4 vCPUs (AMD EPYC).", "Together these used 42 vCPU-minutes."]}}